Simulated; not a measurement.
{"series": "A free film of wurtzite (P6₃mc) GaN with (0001) faces, 3 layers of cations thick, in a 2×2 cell, at its crystal's own lattice", "what_changes": "what cancels the polarisation's bound charge", "about": "These values are gathered from the members' own records, and the series may have further members that aren't given here. A pair of members is compared in the methods that have both. The methods disagree on it if two put it in opposite orders, each by more than any stated margin, and it's otherwise too close to tell if one is within that margin. Signs are counted likewise. A percentage is null where the mean size is within the margin. Agreement between methods doesn't show that they're right.", "quantities": [{"quantity": "the film's gap, in eV", "methods_and_checks": [{"for": ["1 × (N³⁻ added on the polarisation's positive face and N³⁻ taken off on its negative one)"], "about": "Single points, in VASP unless another code is named, on r²SCAN+rVV10 structures that the learned potential PET-MAD searched, at 0 K with static nuclei. One-shot HSE06 is HSE06's energy and levels on r²SCAN+rVV10's orbitals, without self-consistency. The crystals' ionisation energies in HSE06, one-shot or self-consistent, against 9 from photoemission on oxides and GaN: 7% off on average (our mark is 10%), and 3 are too large in size; the changes between them are 71% off (mark 50%), and 24 of 27 go the right way. This missed our marks. A search with twice the effort, from another seed, found a lower form, by over 0.02 J/m², in 3 of 34 films with an ending or moved ions that keep their phase. The largest gain was 0.09 J/m², or 8% of their mean surface energy. The records give the forms so found, but a film with no such start may have missed as much. One-shot gaps are wider than self-consistent ones by 10% in TiO2, 32% in CeO2, and within 5% of them in our other compounds that had both."}, {"for": ["3 × (F⁻ added on the polarisation's positive face and H⁺ added on its negative one)", "3 × (OH⁻ added on the polarisation's positive face and H⁺ added on its negative one)"], "about": "Single points, in VASP unless another code is named, on r²SCAN+rVV10 structures that the learned potential PET-MAD searched, at 0 K with static nuclei. One-shot HSE06 is HSE06's energy and levels on r²SCAN+rVV10's orbitals, without self-consistency. The crystals' ionisation energies in HSE06, one-shot or self-consistent, against 9 from photoemission on oxides and GaN: 7% off on average (our mark is 10%), and 3 are too large in size; the changes between them are 71% off (mark 50%), and 24 of 27 go the right way. This missed our marks. A search with twice the effort, from another seed, found a lower form, by over 0.02 J/m², in 3 of 34 films with an ending or moved ions that keep their phase. The largest gain was 0.09 J/m², or 8% of their mean surface energy. The records give the forms so found, but a film with no such start may have missed as much. With hydrogen on the faces, the levels depend on which of several nearly tied arrangements is lowest. In 33 of our first 94 watered films with several forms, those within 0.1 eV of each other differed by over 0.5 eV in the vacuum's step, and by up to 1.9 eV, or 30% of an ionisation energy. One-shot gaps are wider than self-consistent ones by 10% in TiO2, 32% in CeO2, and within 5% of them in our other compounds that had both."}], "members": [{"member": "1 × (N³⁻ added on the polarisation's positive face and N³⁻ taken off on its negative one)", "note": "The gap of the film is closed in r²SCAN+rVV10, so electrons may have moved between its faces or into empty states. Its k-mesh is then too coarse, so its energies and the vacuum's step are unsure, and no band edge is given. Its polar shift is only rough, and can be off by up to 40% of the crystal's. It's taken from its middle cations' bonded anions alone, as the film is too thin or too rearranged for their whole cages."}, {"member": "3 × (F⁻ added on the polarisation's positive face and H⁺ added on its negative one)", "r²SCAN+rVV10": 2.45, "one-shot HSE06": 3.33, "HSE06": 3.31}, {"member": "3 × (OH⁻ added on the polarisation's positive face and H⁺ added on its negative one)", "r²SCAN+rVV10": 2.23, "one-shot HSE06": 3.11, "HSE06": 3.09}], "agreement": {"margin": 0.05, "all methods": {"on_each_member's_sign": {"agree": 2, "disagree": 0}, "on_each_pair's_order": {"agree": 1, "disagree": 0}}, "one-shot HSE06 against r²SCAN+rVV10": {"on_each_member's_sign": {"agree": 2, "disagree": 0}, "on_each_pair's_order": {"agree": 1, "disagree": 0}, "mean_difference": 0.88, "mean_absolute_difference_as_percent_of_the_mean_size": 37.6, "mean_absolute_difference_in_changes_between_members_as_percent_of_their_mean_size": 0.0}, "HSE06 against r²SCAN+rVV10": {"on_each_member's_sign": {"agree": 2, "disagree": 0}, "on_each_pair's_order": {"agree": 1, "disagree": 0}, "mean_difference": 0.86, "mean_absolute_difference_as_percent_of_the_mean_size": 36.8, "mean_absolute_difference_in_changes_between_members_as_percent_of_their_mean_size": 0.0}}}, {"quantity": "the crystal's ionisation energy through the film's faces, as their mean, in eV", "methods_and_checks": [{"for": ["1 × (N³⁻ added on the polarisation's positive face and N³⁻ taken off on its negative one)"], "about": "Single points, in VASP unless another code is named, on r²SCAN+rVV10 structures that the learned potential PET-MAD searched, at 0 K with static nuclei. One-shot HSE06 is HSE06's energy and levels on r²SCAN+rVV10's orbitals, without self-consistency. The crystals' ionisation energies in HSE06, one-shot or self-consistent, against 9 from photoemission on oxides and GaN: 7% off on average (our mark is 10%), and 3 are too large in size; the changes between them are 71% off (mark 50%), and 24 of 27 go the right way. This missed our marks. A search with twice the effort, from another seed, found a lower form, by over 0.02 J/m², in 3 of 34 films with an ending or moved ions that keep their phase. The largest gain was 0.09 J/m², or 8% of their mean surface energy. The records give the forms so found, but a film with no such start may have missed as much. One-shot gaps are wider than self-consistent ones by 10% in TiO2, 32% in CeO2, and within 5% of them in our other compounds that had both."}, {"for": ["3 × (F⁻ added on the polarisation's positive face and H⁺ added on its negative one)", "3 × (OH⁻ added on the polarisation's positive face and H⁺ added on its negative one)"], "about": "Single points, in VASP unless another code is named, on r²SCAN+rVV10 structures that the learned potential PET-MAD searched, at 0 K with static nuclei. One-shot HSE06 is HSE06's energy and levels on r²SCAN+rVV10's orbitals, without self-consistency. The crystals' ionisation energies in HSE06, one-shot or self-consistent, against 9 from photoemission on oxides and GaN: 7% off on average (our mark is 10%), and 3 are too large in size; the changes between them are 71% off (mark 50%), and 24 of 27 go the right way. This missed our marks. A search with twice the effort, from another seed, found a lower form, by over 0.02 J/m², in 3 of 34 films with an ending or moved ions that keep their phase. The largest gain was 0.09 J/m², or 8% of their mean surface energy. The records give the forms so found, but a film with no such start may have missed as much. With hydrogen on the faces, the levels depend on which of several nearly tied arrangements is lowest. In 33 of our first 94 watered films with several forms, those within 0.1 eV of each other differed by over 0.5 eV in the vacuum's step, and by up to 1.9 eV, or 30% of an ionisation energy. One-shot gaps are wider than self-consistent ones by 10% in TiO2, 32% in CeO2, and within 5% of them in our other compounds that had both."}], "members": [{"member": "1 × (N³⁻ added on the polarisation's positive face and N³⁻ taken off on its negative one)", "note": "The gap of the film is closed in r²SCAN+rVV10, so electrons may have moved between its faces or into empty states. Its k-mesh is then too coarse, so its energies and the vacuum's step are unsure, and no band edge is given. Its polar shift is only rough, and can be off by up to 40% of the crystal's. It's taken from its middle cations' bonded anions alone, as the film is too thin or too rearranged for their whole cages."}, {"member": "3 × (F⁻ added on the polarisation's positive face and H⁺ added on its negative one)", "r²SCAN+rVV10": 5.92, "one-shot HSE06": 6.47, "HSE06": 6.43}, {"member": "3 × (OH⁻ added on the polarisation's positive face and H⁺ added on its negative one)", "r²SCAN+rVV10": 4.63, "one-shot HSE06": 5.18, "HSE06": 5.1}], "agreement": {"margin": 0.05, "all methods": {"on_each_member's_sign": {"agree": 2, "disagree": 0}, "on_each_pair's_order": {"agree": 1, "disagree": 0}}, "one-shot HSE06 against r²SCAN+rVV10": {"on_each_member's_sign": {"agree": 2, "disagree": 0}, "on_each_pair's_order": {"agree": 1, "disagree": 0}, "mean_difference": 0.55, "mean_absolute_difference_as_percent_of_the_mean_size": 10.4, "mean_absolute_difference_in_changes_between_members_as_percent_of_their_mean_size": 0.0}, "HSE06 against r²SCAN+rVV10": {"on_each_member's_sign": {"agree": 2, "disagree": 0}, "on_each_pair's_order": {"agree": 1, "disagree": 0}, "mean_difference": 0.49, "mean_absolute_difference_as_percent_of_the_mean_size": 9.3, "mean_absolute_difference_in_changes_between_members_as_percent_of_their_mean_size": 3.1}}}, {"quantity": "the mean surface stress, in N/m", "methods_and_checks": ["Single points, in VASP unless another code is named, on r²SCAN+rVV10 structures that the learned potential PET-MAD searched, at 0 K with static nuclei. One-shot HSE06 is HSE06's energy and levels on r²SCAN+rVV10's orbitals, without self-consistency. It hasn't been checked against measurements. A search with twice the effort, from another seed, found a lower form, by over 0.02 J/m², in 3 of 34 films with an ending or moved ions that keep their phase. The largest gain was 0.09 J/m², or 8% of their mean surface energy. The records give the forms so found, but a film with no such start may have missed as much."], "members": [{"member": "1 × (N³⁻ added on the polarisation's positive face and N³⁻ taken off on its negative one)", "note": "The gap of the film is closed in r²SCAN+rVV10, so electrons may have moved between its faces or into empty states. Its k-mesh is then too coarse, so its energies and the vacuum's step are unsure, and no band edge is given. Its polar shift is only rough, and can be off by up to 40% of the crystal's. It's taken from its middle cations' bonded anions alone, as the film is too thin or too rearranged for their whole cages.", "r²SCAN+rVV10": -0.32}, {"member": "3 × (F⁻ added on the polarisation's positive face and H⁺ added on its negative one)", "r²SCAN+rVV10": 1.15}, {"member": "3 × (OH⁻ added on the polarisation's positive face and H⁺ added on its negative one)", "r²SCAN+rVV10": 1.58}]}, {"quantity": "the vacuum's level beside the polarisation's negative face, over that beside its positive one, in eV", "methods_and_checks": [{"for": ["1 × (N³⁻ added on the polarisation's positive face and N³⁻ taken off on its negative one)"], "about": "Single points, in VASP unless another code is named, on r²SCAN+rVV10 structures that the learned potential PET-MAD searched, at 0 K with static nuclei. One-shot HSE06 is HSE06's energy and levels on r²SCAN+rVV10's orbitals, without self-consistency. It hasn't been checked against measurements. A search with twice the effort, from another seed, found a lower form, by over 0.02 J/m², in 3 of 34 films with an ending or moved ions that keep their phase. The largest gain was 0.09 J/m², or 8% of their mean surface energy. The records give the forms so found, but a film with no such start may have missed as much."}, {"for": ["3 × (F⁻ added on the polarisation's positive face and H⁺ added on its negative one)", "3 × (OH⁻ added on the polarisation's positive face and H⁺ added on its negative one)"], "about": "Single points, in VASP unless another code is named, on r²SCAN+rVV10 structures that the learned potential PET-MAD searched, at 0 K with static nuclei. One-shot HSE06 is HSE06's energy and levels on r²SCAN+rVV10's orbitals, without self-consistency. It hasn't been checked against measurements. A search with twice the effort, from another seed, found a lower form, by over 0.02 J/m², in 3 of 34 films with an ending or moved ions that keep their phase. The largest gain was 0.09 J/m², or 8% of their mean surface energy. The records give the forms so found, but a film with no such start may have missed as much. With hydrogen on the faces, the levels depend on which of several nearly tied arrangements is lowest. In 33 of our first 94 watered films with several forms, those within 0.1 eV of each other differed by over 0.5 eV in the vacuum's step, and by up to 1.9 eV, or 30% of an ionisation energy."}], "members": [{"member": "1 × (N³⁻ added on the polarisation's positive face and N³⁻ taken off on its negative one)", "note": "The gap of the film is closed in r²SCAN+rVV10, so electrons may have moved between its faces or into empty states. Its k-mesh is then too coarse, so its energies and the vacuum's step are unsure, and no band edge is given. Its polar shift is only rough, and can be off by up to 40% of the crystal's. It's taken from its middle cations' bonded anions alone, as the film is too thin or too rearranged for their whole cages.", "r²SCAN+rVV10": 0.69, "r²SCAN": 0.69, "PBEsol": 0.72, "LDA": 0.74}, {"member": "3 × (F⁻ added on the polarisation's positive face and H⁺ added on its negative one)", "r²SCAN+rVV10": -3.12, "r²SCAN": -3.14, "PBEsol": -3.15, "LDA": -3.23}, {"member": "3 × (OH⁻ added on the polarisation's positive face and H⁺ added on its negative one)", "r²SCAN+rVV10": -0.63, "r²SCAN": -0.64, "PBEsol": -0.63, "LDA": -0.64}], "agreement": {"margin": 0.05, "all methods": {"on_each_member's_sign": {"agree": 3, "disagree": 0}, "on_each_pair's_order": {"agree": 3, "disagree": 0}}, "r²SCAN against r²SCAN+rVV10": {"on_each_member's_sign": {"agree": 3, "disagree": 0}, "on_each_pair's_order": {"agree": 3, "disagree": 0}, "mean_difference": -0.01, "mean_absolute_difference_as_percent_of_the_mean_size": 0.7, "mean_absolute_difference_in_changes_between_members_as_percent_of_their_mean_size": 0.5}, "PBEsol against r²SCAN+rVV10": {"on_each_member's_sign": {"agree": 3, "disagree": 0}, "on_each_pair's_order": {"agree": 3, "disagree": 0}, "mean_difference": 0.0, "mean_absolute_difference_as_percent_of_the_mean_size": 1.4, "mean_absolute_difference_in_changes_between_members_as_percent_of_their_mean_size": 1.6}, "LDA against r²SCAN+rVV10": {"on_each_member's_sign": {"agree": 3, "disagree": 0}, "on_each_pair's_order": {"agree": 3, "disagree": 0}, "mean_difference": -0.0233, "mean_absolute_difference_as_percent_of_the_mean_size": 3.8, "mean_absolute_difference_in_changes_between_members_as_percent_of_their_mean_size": 4.2}}}, {"quantity": "the polar shift in the film's middle, as a percentage of the crystal's", "methods_and_checks": [{"for": ["1 × (N³⁻ added on the polarisation's positive face and N³⁻ taken off on its negative one)"], "about": "Single points, in VASP unless another code is named, on r²SCAN+rVV10 structures that the learned potential PET-MAD searched, at 0 K with static nuclei. One-shot HSE06 is HSE06's energy and levels on r²SCAN+rVV10's orbitals, without self-consistency. It hasn't been checked against measurements. A search with twice the effort, from another seed, found a lower form, by over 0.02 J/m², in 3 of 34 films with an ending or moved ions that keep their phase. The largest gain was 0.09 J/m², or 8% of their mean surface energy. The records give the forms so found, but a film with no such start may have missed as much."}, {"for": ["3 × (F⁻ added on the polarisation's positive face and H⁺ added on its negative one)", "3 × (OH⁻ added on the polarisation's positive face and H⁺ added on its negative one)"], "about": "Single points, in VASP unless another code is named, on r²SCAN+rVV10 structures that the learned potential PET-MAD searched, at 0 K with static nuclei. One-shot HSE06 is HSE06's energy and levels on r²SCAN+rVV10's orbitals, without self-consistency. It hasn't been checked against measurements. A search with twice the effort, from another seed, found a lower form, by over 0.02 J/m², in 3 of 34 films with an ending or moved ions that keep their phase. The largest gain was 0.09 J/m², or 8% of their mean surface energy. The records give the forms so found, but a film with no such start may have missed as much. With hydrogen on the faces, the levels depend on which of several nearly tied arrangements is lowest. In 33 of our first 94 watered films with several forms, those within 0.1 eV of each other differed by over 0.5 eV in the vacuum's step, and by up to 1.9 eV, or 30% of an ionisation energy."}], "members": [{"member": "1 × (N³⁻ added on the polarisation's positive face and N³⁻ taken off on its negative one)", "note": "The gap of the film is closed in r²SCAN+rVV10, so electrons may have moved between its faces or into empty states. Its k-mesh is then too coarse, so its energies and the vacuum's step are unsure, and no band edge is given. Its polar shift is only rough, and can be off by up to 40% of the crystal's. It's taken from its middle cations' bonded anions alone, as the film is too thin or too rearranged for their whole cages."}, {"member": "3 × (F⁻ added on the polarisation's positive face and H⁺ added on its negative one)", "r²SCAN+rVV10": 100.0}, {"member": "3 × (OH⁻ added on the polarisation's positive face and H⁺ added on its negative one)", "r²SCAN+rVV10": 100.0}]}]}